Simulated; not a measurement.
{"formula": "Ca2Pd6Ge", "space_group": "P-3m1", "property": "optical response and colour of a metal", "method": {"name": "r²SCAN", "program": "dft", "known_error": "In our tests on 21 metals, its reflectance near 633 nm missed the measured one by 4 percentage points in the median, but by 19 to 28 in copper, TiN and AuAl₂, and in an earlier test by 38 in VN."}, "notes": ["The spectrum is that of independent particles, without local fields or spin–orbit coupling. The free electrons' damping isn't calculated, but taken as 0.1 eV. The transitions between bands are smeared by 0.1 eV, and their lifetimes, which would smooth peaks and dips, are left out.", "A reflectance is a flat surface's at normal incidence, and the colour is that of its mirror reflection in daylight. They and ε are means over polarisations. The film is free-standing and has that mean ε, and the sunlight is AM1.5G. The sphere is far smaller than the wavelength, and a value for a range is a mean over photon energy.", "The lowest plasmon is taken as the first energy at which ε₁ rises through zero with an ε₂ under 2, or under 5 if that zero is sharp."], "values": {"unscreened_plasma_energy_of_free_electrons_eV": 4.51, "least_unscreened_plasma_energy_over_polarisations_eV": 3.6, "polarisation_of_plasmon_and_onset": "along c", "lowest_plasmon_eV": null, "interband_onset_eV": null, "reflectance_percent": {"450 nm": 51, "550 nm": 54, "633 nm": 56, "650 nm": 55}, "permittivity_at_633_nm": {"ε1": -1.0, "ε2": 18}, "interband_ε2": {"0.5 eV": 30, "0.75 eV": 41, "1 eV": 33, "1.25 eV": 17, "1.5 eV": 15, "2 eV": 18, "3 eV": 11, "5 eV": 5.2}, "plasmonic_quality_−ε1/ε2_at_633_nm": 0.06, "colour_CIELAB": {"L*": 78, "a*": 1, "b*": 3, "C*": 3}, "sunlight_absorbed_by_an_opaque_piece_percent": 41, "daylight_through_a_10_nm_film_percent": 28, "width_of_hyperbolic_range_eV": 0.0, "absorption_of_a_small_sphere_in_water_um2_per_um3": {"400 to 700 nm": 19, "700 to 1350 nm": 6.6}, "mean_interband_ε2_from_800_to_2500_nm": 28}, "structure": {"cell": {"a": 5.694, "c": 5.738}, "sites": [["Ca", "2d", "1/3", "2/3", 0.1702], ["Pd", "6i", 0.1716, 0.8284, 0.6929], ["Ge", "1a", 0, 0, 0]], "relaxed_in": "r²SCAN", "starting_structure": "a calculated one from the Alexandria database"}, "ground_state": {"method": "r²SCAN", "program": "dft", "energy_above_hull_meV_per_atom": 54, "magnetic_order": "none"}, "notes_on_the_results": {"notes": ["The free electrons' plasma energy is 4.51 eV (3.6 across c and 5.9 along c). The plasmon is given for light polarised along c, where the crystal conducts best. That polarisation's ε₁ first rises through zero at 4.12 eV, but with an ε₂ of 5.7 that is too damped to count as a plasmon. That polarisation has no plasmon up to 24 eV.", "Up to 8 eV, the mean ε₂ of the transitions between bands has a local peak of 42 at 0.8 eV. For light polarised along c, the ε₂ of the transitions between bands is already over 1 at 0.3 eV, the lowest energy that is looked at, so no onset is given.", "At 633 nm, by axis, ε is 3.0 + 20i across c and −9.0 + 14i along c. Depending on the polarisation, it reflects 52% across c and 64% along c, a contrast of 12 points.", "The absorption of a small sphere of it in water has no strong, clear peak between 0.5 and 5 eV, but rises to 95 μm² per μm³ by 5 eV. The sphere's plasmon needs ε₁ near −3.5 and a small ε₂.", "From 1.45 eV to 2.21 eV, ε₁ is negative for one polarisation and positive for another, and that is the widest of several such stretches. But to count as hyperbolic it has to be larger in size than ε₂ in both, and no such range is 0.05 eV wide. Within that stretch it comes nearest at 1.76 eV, where ε is 4.7 + 18i across c and −5.4 + 19i along c.", "The remaining notes are on the crystal's structure and ground state.", "The crystal lies 54 meV per atom above another structure of this formula, one built by analogy with a form of Ca₂Pd₆Si, in space group R-3m."]}, "run_times": {"this_property": ["r²SCAN single point with independent-particle optics (9 atoms, 486 k-points, 161 bands, k·p interpolation between the k-points): 3.5 min on 4 vCPUs (Intel Xeon)."]}}